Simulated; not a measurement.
{"formula": "PbHfS3", "space_group": "Pnma", "property": "band gap", "method": {"name": "HSE06, without phonons or spin–orbit coupling, but for the values that name the coupling", "program": "dft", "known_error": "In our tests on 56 compounds of Tl, Pb or Bi, HSE06 without spin–orbit coupling missed the measured gap by 0.5 eV on average, and was usually too wide."}, "notes": ["HSE06's band edges were sought on its k-mesh, at points where the ground state's bands lie at or near their edges, and where its own levels pointed to a narrower gap. So a place that symmetry doesn't fix is usually taken from those bands, and is only rough.", "The change that spin–orbit coupling makes to the gap is from HSE06 made self-consistent with it.", "In our tests on 16 gaps under 4 eV, HSE06 with the coupling was 0.2 eV narrower than measured on average, and it can be 1 eV narrower in an ionic crystal.", "Coordinates of k are in the reciprocal axes of the conventional cell."], "structure": {"cell": {"a": 9.181, "b": 3.765, "c": 14.055}, "sites": [["Pb", "4c", 0.0249, 0.25, 0.1734], ["Hf", "4c", 0.1644, 0.25, 0.5492], ["S", "4c", 0.0107, 0.25, 0.3961], ["S", "4c", 0.1725, 0.25, 0.9911], ["S", "4c", 0.2696, 0.25, 0.7131]], "relaxed_in": "r²SCAN", "starting_structure": "a measured one from the Crystallography Open Database"}, "values": {"band_gap_eV": 2.16, "gap_type": "indirect, but nearly direct", "valence_top_at": "near k = (0.13, 0, 0)", "conduction_bottom_at": "Γ", "least_direct_gap_eV": 2.17, "least_direct_gap_at": "near k = (0.13, 0, 0)", "band_gap_with_spin_orbit_eV": 2.01, "gap_type_with_spin_orbit": "indirect", "least_direct_gap_with_spin_orbit_eV": 2.16}, "ground_state": {"method": "r²SCAN", "program": "dft", "energy_above_hull_meV_per_atom": 0, "band_gap_eV": 1.73, "band_gap_with_spin_orbit_eV": 1.65, "magnetic_order": "none"}, "notes_on_the_results": {"notes": ["At their nearest, the two edges' k-points lie 0.09 Å⁻¹ apart."]}, "run_times": {"this_property": ["HSE06 single point with band energies (20 atoms, 24 k-points, bands at 6 k-points): 29 s on 32 vCPUs (AMD EPYC).", "HSE06 single point with band energies (20 atoms, 10 k-points, bands at 3 k-points): 26 s on 16 vCPUs (AMD EPYC).", "HSE06+SOC single point with band energies (20 atoms, 10 k-points, bands at 3 k-points): 3.0 min on 32 vCPUs (AMD EPYC).", "Together these used 2.0 vCPU-hours."]}}